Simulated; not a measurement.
{"formula": "Sr2CrTaO6", "space_group": "I4/m", "property": "magnetic ordering temperature, exchange couplings and magnons", "method": {"name": "r²SCAN+U (U = 1 eV on Cr) fit to collinear orders' energies, with a classical Monte Carlo", "program": "The DFT code and UppASD 6.0.2", "known_error": "On oxides and fluorides with a U it was mostly too low, and came within a quarter of the measured ordering temperature for 7 of 9 in our first test but only 1 of 11 in a second, where it gave 0.1 to 2 times the measured one, and it was far too high for a ferromagnetic iodide."}, "notes": ["These values belong to the calculated collinear order, which may well not be the real one, and another order would have others.", "The couplings are from the energies of collinear orders, with the relaxed crystal held. 12 runs were made, in cells of up to 80 atoms. The k-meshes have 8 to 16 points.", "The Curie–Weiss temperature is much rougher than an ordering temperature, and can have the wrong sign where couplings compete.", "A coupling's neighbours are the number of such pairs that an atom of its first site has, on average.", "With the same couplings, quantum spins S would have mean-field and Curie–Weiss temperatures (S + 1)/S times as large as these classical ones.", "With a U the couplings and magnons may still be too strong. Classical spins order too low, which can hide that in the temperature.", "The values leave out spin–orbit coupling.", "The remaining notes are on the crystal's structure and ground state.", "In our tests on oxides, the gap in r²SCAN with a U missed measured ones by 0.5 eV on average, and was about as often too wide as too narrow.", "r²SCAN+U can choose the wrong magnetic order, or give one to a crystal that really has none."], "caution": "Some of these results are doubtful; see the notes after them.", "structure": {"cell": {"a": 5.565, "c": 7.92}, "sites": [["Sr", "4d", 0, 0.5, 0.25], ["Cr", "2a", 0, 0, 0], ["Ta", "2b", 0, 0, 0.5], ["O", "4e", 0, 0, 0.2502], ["O", "8h", 0.223, 0.2774, 0]], "relaxed_in": "r²SCAN+U (U = 1 eV on Cr)", "starting_structure": "a calculated one from the Alexandria database"}, "values": {"neel_temperature_K": null, "mean_field_temperature_K": null, "curie_weiss_temperature_K": -127, "model_keeps_the_order": null, "magnon_bandwidth_meV": null, "mean_spins_with_what_they_induce_μB": {"Cr": 3.0}, "chief_couplings": [{"pair": "Cr–Cr", "distance_Å": 5.56, "neighbours": 4, "spins": "parallel", "J_meV": -2.31}, {"pair": "Cr–Cr", "distance_Å": 5.58, "neighbours": 8, "spins": "opposed", "J_meV": -2.7}, {"pair": "Cr–Cr", "distance_Å": 7.87, "neighbours": 4, "spins": "parallel", "J_meV": -0.33}, {"pair": "Cr–Cr", "distance_Å": 7.92, "neighbours": 2, "spins": "parallel", "J_meV": -0.35}]}, "ground_state": {"method": "r²SCAN+U", "program": "dft", "energy_above_hull_meV_per_atom": 0, "magnetic_order": "antiferromagnetic"}, "notes_on_the_results": {"notes": ["They are fitted to E = −Σ J e·e over pairs of unit vectors, so a positive J favours parallel spins. There are 4 couplings, out to 7.9 Å, which take in those of longer bonds. The fit misses the energies by 0.15 meV per spin, where those energies span 22 meV per spin.", "All of one atom's couplings add up to: Cr +10.3 meV. In such a sum each counts as positive where it favours this order. In the model, parallel spins lie 22 meV per spin above this order, with the structure held.", "Cooled in UppASD, the model ends in a spiral or canted state, 0.12 meV per spin below this order. That gain is 2.3% of the cooled state's energy. In that state the Cr–Cr pairs at 5.56 Å that are parallel in this order have a mean cosine of +0.59, and the Cr–Cr pairs at 5.58 Å that are opposed in this order have a mean cosine of −0.80. The gain is under twice what the fit misses its own energies by, so it doesn't show which state is really lower.", "In a classical Monte Carlo (UppASD) the cooled state orders at 16 K, against 41 K in mean field. Since that state isn't the collinear order that was calculated, neither of its temperatures is given as a value.", "The remaining notes are on the crystal's structure and ground state.", "The crystal's relaxation began in space group P2_1/c with 20 atoms in the primitive cell, and ended within 0.03 Å of the higher symmetry of space group I4/m."]}, "run_times": {"this_property": ["r²SCAN+U single point, 12 runs (spin-polarised): from 10 s (40 atoms, 16 k-points) to 72 s (80 atoms, 8 k-points) on 16 vCPUs, summing to 5.7 min.", "UppASD, classical Heisenberg Monte Carlo temperature scan with the model's ground state (4 spins and 36 couplings per cell, supercells of some thousands of spins): 48 s on 16 vCPUs (AMD EPYC).", "Together these used 1.7 vCPU-hours."]}}